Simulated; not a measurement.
{"formula": "NiFe2Te2", "space_group": "Ibam", "property": "orbital make-up of the electronic states", "method": {"name": "r²SCAN+rVV10, with Löwdin's projections of the states", "program": "our DFT code", "known_error": "In our tests on 61 crystals, our DFT code and VASP agreed within 0.05 eV on a centre and 1 point on a share nine times in ten, but another choice of orbitals often changes a share by 10 to 60% of itself, and typically moves a centre by 0.1 eV, or by 0.3 for an early metal's d and 0.7 for a metal's p."}, "notes": ["Our DFT code projects the states on free atoms' orbitals, made orthogonal by Löwdin's method, and our own script averages over energy, so counts and shares are approximate.", "A shell's centre is the mean energy of the middle 80% of its filled states, over all its element's atoms, and its marks are the means around their 10% and 90% points. Its count includes its share of the bonds, so a formally empty shell has one too.", "Energies are from the Fermi level, and states are counted down to −12 eV, or −17 for Te 5s and Te 5p. A shell may have gaps between its marks, so its centre is a mean and needn't be a level. Weight in a distant band can pull a mark far out, and the centre too.", "Densities of states are of both spins, and are converged to about 5%, except beside narrow peaks and in dips. Those at the Fermi level are averaged over about 0.1 eV, so beside a steep edge they take in its tail.", "The rest of the states lies in shells that aren't named, such as most elements' outer s, or in no orbital, as between the atoms. Most metals' empty p shells aren't projected on, so their neighbours' counts and shares take in part of that weight.", "These states are calculated without spin–orbit coupling, which would split Te 5p.", "The remaining notes are on the crystal's structure and ground state.", "r²SCAN+rVV10 can give a metal moments that are too large, or that the real one lacks, and can choose the wrong order."], "caution": "The crystal's structure or ground state is in some doubt; see the notes after the results.", "values": {"filled_shells": {"Ni 3d": {"electrons_per_atom": 8.9, "centre_eV": -2.14, "lower_mark_eV": -4.1, "upper_mark_eV": -0.8}, "Fe 3d": {"electrons_per_atom": 6.7, "centre_eV": -3.24, "lower_mark_eV": -5.1, "upper_mark_eV": -1.0}, "Te 5s": {"electrons_per_atom": 1.9, "centre_eV": -12.13, "lower_mark_eV": -13.1, "upper_mark_eV": -7.1}, "Te 5p": {"electrons_per_atom": 4.5, "centre_eV": -3.96, "lower_mark_eV": -6.3, "upper_mark_eV": -1.2}}, "states_at_the_fermi_level_per_eV_per_atom": 0.082, "mean_states_per_eV_per_atom_in_ranges_from_the_fermi_level": {"−1.5 to 0 eV": 0.91, "−0.3 to 0 eV": 0.43, "0 to 0.3 eV": 0.26, "0 to 1.5 eV": 0.84}, "shares_at_the_fermi_level_percent": {"Fe 3d": 50, "Te 5p": 24, "Ni 3d": 20, "Te 5s": 1, "the rest": 7}, "states_at_the_fermi_level_per_eV_per_atom_of_its_element": {"Ni 3d": 0.081, "Fe 3d": 0.1, "Te 5s": 0.001, "Te 5p": 0.048}}, "structure": {"cell": {"a": 6.13, "b": 14.004, "c": 4.703}, "sites": [["Ni", "4a", 0, 0, 0.25], ["Fe", "8j", 0.1477, 0.4429, 0], ["Te", "8j", 0.2368, 0.1335, 0]], "relaxed_in": "r²SCAN+rVV10", "starting_structure": "a calculated one from the Alexandria database"}, "ground_state": {"method": "r²SCAN+rVV10", "program": "our DFT code", "energy_above_hull_meV_per_atom": 62, "magnetic_order": "antiferromagnetic"}, "notes_on_the_results": {"notes": ["Within 1.5 eV of the Fermi level the density of states, per eV and atom and averaged over about 0.1 eV, is highest (1.72) at −1.10 eV. It stays above half of that from −2.78 to −0.83 eV, which reaches beyond those 1.5 eV. Within 1.5 eV of the Fermi level it is lowest (0.076) at +0.05 eV.", "The remaining notes are on the crystal's structure and ground state.", "In its magnetic order, a distortion shifts atoms by up to 0.07 Å, which is averaged out in the structure that is given.", "The ground state's bands, in r²SCAN+rVV10, touch or overlap only slightly, and that functional can close a real gap."]}, "run_times": {"this_property": ["Our DFT code, r²SCAN+rVV10 single point with density of states (20 atoms, 100 k-points, 1,152-point k-mesh for the density of states, spin-polarised): 5.7 min on 16 vCPUs (AMD EPYC)."]}}